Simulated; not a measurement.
{"formula": "Mg4IrCu", "space_group": "I422", "property": "relaxed structure and formation energy", "method": {"name": "r²SCAN", "program": "dft", "known_error": "On alloys and other crystals with few anions or none in our tests, it missed measured formation enthalpies by 0.05 eV per atom and volumes by 1.5% on average. Its competing phases and elements may have used one too. Put on one zero, their energies agreed within 0.13 meV per atom in nine of ten, but about one magnetic run in fifty ended in another state."}, "notes": ["A learned potential took the relaxation's first steps, and DFT finished it. No distortion of lower symmetry was looked for, except any that an order of spins or orbitals brings, so the crystal may be unstable against one.", "The values with spin–orbit coupling rest on a further run, with no atom moved. All the others leave it out.", "The hull is built from a list of measured and predicted phases of these elements, in the same method. Most of those were relaxed by a learned potential and then loosely by DFT, which in a few left the potential's cell as it was.", "In our tests the cohesive energies of 22 transition metals missed by 0.4 eV per atom on average, and a compound carries its elements' errors in proportion.", "The states at the Fermi level are averaged over about 0.1 eV.", "The formation energy is relative to hcp Mg, fcc Ir and fcc Cu.", "Our list of phases has no other structure of this formula, so none was compared."], "values": {"formation_energy_eV_per_atom": -0.283, "energy_above_hull_meV_per_atom": 0, "cohesive_energy_eV_per_atom": 3.26, "band_gap_eV": 0.0, "states_at_fermi_level_per_eV_per_atom": 0.18, "unenhanced_sommerfeld_coefficient_mJ_per_K2_per_mol_of_atoms": 0.43, "density_g_per_cm3": 5.44, "volume_Å3_per_atom": 17.96, "magnetic_order": "none", "formation_energy_with_spin_orbit_eV_per_atom": -0.277, "band_gap_with_spin_orbit_eV": 0.0, "states_at_fermi_level_with_spin_orbit_per_eV_per_atom": 0.19, "dimensions_of_bonding": 3, "is_polar": false, "nearest_neighbours_Å": {"Ir–Cu": 2.69, "Mg–Ir": 2.69}, "neighbours": {"Mg": "2 Ir at 2.69 Å, 2 Cu at 2.69 Å and 7 Mg (2 at 2.99, 1 at 3.18 and 4 at 3.30 Å)", "Ir": "2 Cu at 2.69 Å and 8 Mg at 2.69 Å", "Cu": "2 Ir at 2.69 Å and 8 Mg at 2.69 Å"}, "lowest_mixture_of_other_formulas": [{"formula": "Mg3Ir", "space_group": "P6_3cm", "share_of_atoms": 0.533, "formation_energy_eV_per_atom": -0.35, "structure_is_from": "the Materials Project"}, {"formula": "MgCu2", "space_group": "Fd-3m", "share_of_atoms": 0.25, "formation_energy_eV_per_atom": -0.126, "structure_is_from": "the Materials Project"}, {"formula": "Mg11Ir2", "space_group": "I-43m", "share_of_atoms": 0.217, "formation_energy_eV_per_atom": -0.241, "structure_is_by_analogy": true}], "energy_above_that_mixture_meV_per_atom": -12}, "structure": {"cell": {"a": 6.331, "c": 5.376}, "sites": [["Mg", "8j", 0.1774, 0.6774, 0.25], ["Ir", "2a", 0, 0, 0], ["Cu", "2b", 0, 0, 0.5]], "relaxed_in": "r²SCAN", "before_relaxation": {"source": "a guess, made by putting other elements into another crystal's structure, and relaxing or resizing it with learned potentials", "space_group": "I422", "cell": {"a": 6.315, "c": 5.395}, "sites": [["Mg", "8j", 0.1789, 0.6789, 0.25], ["Ir", "2a", 0, 0, 0], ["Cu", "2b", 0, 0, 0.5]]}}, "notes_on_the_results": {"notes": ["The relaxed crystal is itself among the listed phases, one built by analogy with a form of Mg₄PdCu.", "No lower state came from starting with parallel or opposed spins.", "It has no gap, as the valence and conduction bands overlap, by at least 0.69 eV.", "With spin–orbit coupling it has no gap, as the valence and conduction bands overlap by at least 0.53 eV. Without it there is none, as they overlap by at least 0.69 eV. The two overlaps come from different k-points, so a change in them needn't all be the coupling's."]}, "run_times": {"relaxation_and_ground_state": ["The learned potential PET-MAD, first guess at the structure, which DFT may not use (6 atoms): 9 s on 4 vCPUs (Intel Xeon).", "r²SCAN single point, 10 runs: from 6 s (6 atoms, 7×7×7 k-mesh, light settings) to 30 s (12 atoms, 144 k-points, spin-polarised, light settings) on 4 vCPUs (AMD EPYC), summing to 2.6 min.", "r²SCAN single point (12 atoms, 180 k-points, spin-polarised, light settings): 17 s on 16 vCPUs (AMD EPYC).", "r²SCAN relaxation (6 atoms, 7×7×7 k-mesh, 5 steps): 18 s on 4 vCPUs (AMD EPYC).", "r²SCAN relaxation (6 atoms, 768 k-points, 4 steps): 8 s on 16 vCPUs (AMD EPYC).", "r²SCAN single point with band energies, 2 runs (6 atoms, 8×8×8 k-mesh): 9 s (bands at 11 k-points) and 26 s (bands at 197 k-points) on 4 vCPUs (AMD EPYC).", "r²SCAN single point with band energies (6 atoms, 8×8×8 k-mesh, bands at 642 k-points): 15 s on 16 vCPUs (AMD EPYC).", "r²SCAN single point with density of states (6 atoms, 192 k-points, 1,536-point k-mesh for the density of states): 15 s on 4 vCPUs (AMD EPYC).", "r²SCAN+SOC single point with density of states (6 atoms, 192 k-points, 1,536-point k-mesh for the density of states): 15 s on 16 vCPUs (AMD EPYC).", "r²SCAN+SOC single point with band energies (6 atoms, 192 k-points, bands at 10 k-points): 22 s on 4 vCPUs (AMD EPYC).", "Together these used 32 vCPU-minutes."]}}